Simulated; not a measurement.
{"formula": "Sc2O3", "space_group": "R-3c", "property": "large polarons", "method": {"name": "r²SCAN, by Fröhlich's model and Feynman's solution of it, from the band masses, the Born charges and the vibrations at Γ", "program": "dft", "known_error": "In our tests on six simple semiconductors and halides, the electrons' coupling lay within 20% of the value that follows from measurements in five (listed by Devreese, arXiv:cond-mat/0004497) and was half of it in CuCl (whose measured phonon we took from memory), and holes, edges of d or f bands and compounds of Pb, Bi or Po weren't tested."}, "notes": ["Masses are in electron masses, at the polar phonons' energy from each band edge, and α is the Fröhlich coupling. The model leaves out short-range forces, which can trap a carrier whatever its α.", "Here k is in the reciprocal vectors of the cell that is given.", "The remaining notes are on the crystal's structure and ground state.", "The gap in r²SCAN is typically 20 to 30% too narrow, by our tests."], "caution": "The crystal's structure or ground state is in some doubt; see the notes after the results.", "structure": {"cell": {"a": 5.333, "c": 14.222}, "sites": [["Sc", "12c", 0, 0, 0.1441], ["O", "18e", 0.2992, 0, 0.25]], "relaxed_in": "r²SCAN", "starting_structure": "a calculated one from the Materials Project"}, "values": {"electron_frohlich_coupling": 3.31, "electron_polaron_binding_meV": 299, "electron_polaron_mass_m_e": 5.3, "hole_frohlich_coupling": null, "hole_polaron_binding_meV": null, "hole_polaron_mass_m_e": null, "mean_longitudinal_polar_phonon_meV": 86}, "ground_state": {"method": "r²SCAN", "program": "dft", "energy_above_hull_meV_per_atom": 37, "magnetic_order": "none"}, "notes_on_the_results": {"notes": ["ε∞ is 4.39 and ε₀ is 19.0, and 1/ε∞ − 1/ε₀, as a mean over directions, is 0.175. The longitudinal polar modes that screen most lie at about 89 meV.", "Electrons, at a point near k = (0.29, 0.29, 0): the conductivity mass is 2.3, and α uses ⟨√m⟩² = 2.2. Summed over the polar modes, α is 3.31, and with a mean phonon of 86 meV the length √(ħ/2mω) is 4.4 Å. The polaron is bound by 299 meV, and its mass is 5.3. With the band's anisotropy, the coupling adds to the polaron's mass, to first order, as α = 3.93 would in a round band. By direction and band, the masses run from about 0.99 to 5.7 or more, so one mass stands for them only roughly. So heavy a carrier, with so short a length, may really be a small polaron, which this model doesn't describe. The band is no ellipsoid, and by a rough estimate its warping could change the polaron's mass by a tenth to a fifth.", "Holes, at Γ: the conductivity mass is 9.2, and α uses ⟨√m⟩² = 8.8. Summed over the polar modes, α is 6.54, and with a mean phonon of 87 meV the length √(ħ/2mω) is 2.2 Å. The polaron is bound by 644 meV, and its mass is 94. By direction and band, the masses run from about 4.3 to 15 or more, so one mass stands for them only roughly. The polaron's binding and mass are unsure, since so strongly coupled a carrier may well trap itself and hop, which a large polaron's model doesn't describe. Many carriers would lie further from the edge than the band was followed, so the conductivity mass and the polaron's mass are rough. None of these numbers for the holes counts as a value, since in r²SCAN another valley, or a flat stretch of the band, lies within 0.05 eV of their edge, and the model leaves that out.", "Each band within 0.12 eV of an edge is calculated out to 0.4 Å⁻¹ from it, and interpolated smoothly between the calculated directions. The conductivity mass is from the carriers' mean squared speed in those bands, by Boltzmann's weights. Their kT is set to two fifths of the phonons' energy, so that a parabolic band's current would be carried at that energy.", "For the coupling and the range of masses, a band is taken as a parabola in each direction, which understates α and the polaron's mass where it flattens further out. Where it doesn't reach the phonons' energy, the parabola is fitted where it comes nearest to that, and is rough. In the coupling, a split-off band counts by its Boltzmann factor at 300 K, or is left out if it's over 0.04 eV away and flat in some direction. A polaron's mass is the conductivity mass times the factor that Feynman's whole solution gives for the ellipsoid that best fits its band.", "The remaining notes are on the crystal's structure and ground state.", "The crystal lies 37 meV per atom above another structure of this formula, a measured one (COD 4501808) in space group Ia-3."]}, "run_times": {"this_property": ["r²SCAN DFPT Γ-point phonons, permittivity and Born charges with their ground state (10 atoms, 108 k-points, further k-points of its own for the field's response): 42 s on 4 vCPUs (Intel Xeon 6975P-C).", "r²SCAN single point with band energies (10 atoms, 108 k-points, bands at 197 k-points): 5 s on 16 vCPUs (AMD EPYC).", "r²SCAN single point with band energies, 4 runs (10 atoms, 108 k-points): from 7 s (bands at 8 k-points) to 12 s (bands at 56 k-points) on 4 vCPUs (Intel Xeon), summing to 35 s.", "r²SCAN single point with band energies (10 atoms, 108 k-points, bands at 15 k-points): 7 s on 4 vCPUs (Intel Xeon).", "Together these used 6.9 vCPU-minutes."]}}